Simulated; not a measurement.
{"formula": "CaRu3B2", "space_group": "P6/mmm", "property": "Bader charges", "method": {"name": "r²SCAN, with Bader's analysis of the density", "program": "our DFT code", "known_error": "In our tests on over 100 crystals, our DFT code's and VASP's mean charges of an element differed by 0.01 e in the median, and by about 0.3 e at most, in perchlorates, where our DFT code's match a calculation with all the electrons."}, "notes": ["A Bader charge is not an oxidation state: in a salt it's usually smaller, and in an alloy it also counts how the atoms share the space.", "Our own script averages the atoms' charges, and gives any maximum of the density on a bond between two like atoms of a non-metal or metalloid to those atoms.", "Electrons between the atoms, as in an electride, count as an atom's unless the density has a maximum there."], "caution": "The crystal's structure or ground state is in some doubt; see the notes after the results.", "structure": {"cell": {"a": 5.583, "c": 2.929}, "sites": [["Ca", "1a", 0, 0, 0], ["Ru", "3g", 0.5, 0, 0.5], ["B", "2c", "1/3", "2/3", 0]], "relaxed_in": "r²SCAN", "starting_structure": "a calculated one, made by putting other elements into a structure from the Materials Project or the Crystallography Open Database and relaxing it with the learned potential PET-OMat"}, "values": {"mean_charges_e": {"Ca": 1.33, "Ru": -0.25, "B": -0.29}, "mean_basin_volumes_Å3": {"Ca": 12.3, "Ru": 16.8, "B": 8.1}}, "ground_state": {"method": "r²SCAN", "program": "our DFT code", "energy_above_hull_meV_per_atom": 59, "magnetic_order": "ferromagnetic", "kind_of_order_is_decided_in_this_method": false}, "notes_on_the_results": {"notes": ["The remaining notes are on the crystal's structure and ground state.", "The magnetic order is undecided, since the lowest states are too close to rank with confidence. DFT often gives a metal weak moments that the real one lacks, so this one's may not be real.", "The ground state leaves out spin–orbit coupling, which is strong on Ru, and can change or remove the moments, and with them the order and any gap."]}, "run_times": {"this_property": ["Our DFT code, r²SCAN single point with Bader charges (6 atoms, 1,700 k-points, spin-polarised): 46 s on 4 vCPUs (AMD EPYC)."]}}